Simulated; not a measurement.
{"film": "amorphous In–Ga oxide (In:Ga = 3:1)", "defect": "one H in an oxygen vacancy", "method": "Plane-wave PAW DFT in VASP 6.6.1, with the potentials In_d, Ga_d_GW, Zn, O and H, at 450 eV, in a periodic amorphous cell of about 72 metal atoms, made self-consistent at the one k-point (¼, ¼, ¼). Each run begins with a rough one in PBEsol, which in a charged cell gives a BRMIX warning, as it starts from neutral atoms. Every run is a single point at a structure that r²SCAN relaxed in our DFT code, in a cell that a learned potential had quenched. A defect's structure is a minimum from a search about one site. It needn't be the lowest there, nor its charge the stable one. The cell has one defect for about 100 O, and a uniform background cancels any charge. Its O are matched to the perfect film's by the least movement, which also names any vacant site, and a distance from the defect is from the nearest of that site and its H. r²SCAN and LAK are meta-GGAs, and HSE06 is a screened hybrid. A quadrupole coupling, as NMR sees it, is C_Q = eQV_zz/h, where V_zz is the largest principal value in size of the electric field gradient at the nucleus, with the atoms at rest and no spin. η is that tensor's asymmetry, from 0 to 1, and near 1 the sign of C_Q means little. Q is 2.85783 for ²H, −25.58 for ¹⁷O, 772 for ¹¹⁵In, 107 for ⁷¹Ga and 122 for ⁶⁷Zn, in mb (Pyykkö, Mol. Phys. 116, 1328, 2018), the last good to 8%. The cores are frozen, so their polarisation is left out. The atoms described are any H, any hydroxyl's O, the nearest metal to any H on metal and, where electrons are trapped, the nearby metal or pair of metals whose spheres gain most s electrons in r²SCAN. Beside an H, those must also match the metals that hold the electrons in our DFT code. If that leaves no O or no metal, the most changed one is added, which is that within 4 Å whose 1s level the defect moves most, up or down. In, Ga and Zn count as bonded to O within 2.65, 2.35 and 2.5 Å, and to H within 2.45, 2.2 and 2.25, and H to O within 1.3.", "film's_making": "The film is modelled by 8 cubic, periodic and stoichiometric cells of 180 atoms, with no surface and no hydrogen of their own. A learned potential cooled each from a melt, at 10 K/ps from 1,900 to 700 K, at no pressure. r²SCAN relaxed the cells to zero pressure, though a cube keeps a shear stress of about 1 GPa, and aged them: it put a vacancy (neutral, and +2) or a proton at each O, or a hydride beside each metal atom, relaxed, undid that and relaxed again, and kept any form that was over 0.04 eV lower with no O–O or metal–metal bond. A wider search can still find lower ones. A sputtered or ALD film isn't made so, and its structure may differ.", "known_errors": "Against PySCF's r²SCAN with all electrons in 11 small molecules, the gradients at In, Ga and Zn were on average 10 to 12% too small with the usual potentials, and 2 to 4% with semicore ones, which free the next s and p shells. With either they were about 4% too small at O, and 3% too large at H. In four cells of amorphous InGaZnO₄, semicore potentials raised In's by 10%, Ga's by 9% and Zn's by 4%. No value here is corrected for that. In five defects' cells with the usual potentials, a cutoff of 600 eV or four k-points moved an element's in r²SCAN by under 1% on average. No larger cell was tried, and no second code has repeated a film.", "lab_check": "Against seven measured couplings of Zn, Ga and O in crystalline oxides and hydroxides, r²SCAN's median miss was 20%, which misses our bar of 15%, LAK's 20% and HSE06's 18%. r²SCAN's were 20 to 26% too small at three Ga, 43% at the one Zn, and up to 17% too large at three O. With semicore potentials, which we tried afterwards, its median miss was 18%. We found none at In or H, or in a film.", "series": "Quadrupole couplings: single H atoms in oxygen vacancies in amorphous In–Ga oxide (In:Ga = 3:1)", "cell": {"name": "cell 8, site 91", "atoms_with_no_defect": "In54 Ga18 O108", "side_Å": 13.25, "film's_density_g/cm³": 6.51}, "charge": "+1", "hydrogen_is": "H on metal", "metals_about_the_vacant_site_in_the_perfect_film": "In3Ga", "atoms_within_4_Å_of_the_defect_or_described_below,_by_their_numbers_in_this_cell,_xyz_in_Å": "the vacant site: -0.31 0.11 0.00; H 179: 0.00 0.00 0.00; Ga 62: 0.53 -1.44 0.97; In 17: 1.37 1.40 -0.03; In 29: -0.74 -0.64 -2.00; O 87: -0.21 2.13 1.27; In 44: -2.10 1.30 1.10; O 104: -0.29 -2.35 -0.62; O 144: -2.78 -0.48 0.05; O 80: 1.11 0.38 -2.28; O 167: 0.35 -0.43 2.59; O 99: 2.32 -1.29 0.38; O 139: -1.68 1.09 -2.87; O 177: 2.57 1.22 1.89; O 155: -2.42 -0.20 2.72; O 131: -0.08 -2.88 2.03; In 19: 0.73 1.55 3.11; O 147: 3.27 1.25 -0.96; O 166: 1.39 3.22 -1.01; In 16: 3.08 -0.68 -1.97; O 134: -3.39 2.51 -0.08; O 108: -0.02 -2.19 -3.26; O 171: -2.51 -1.63 -2.84", "nuclei": [{"nucleus": "²H of atom 179", "is": "an H on metal", "neighbours_(and_how_many_O_each_metal_has)": "Ga at 1.81 Å (4 O), In at 1.96 Å (5 O), In at 2.23 Å (5 O); nearest O at 2.44 and 2.49 Å", "C_Q_MHz": {"r²SCAN": -0.028, "LAK": -0.029, "HSE06": -0.03}, "η": {"r²SCAN": 0.89, "LAK": 0.88, "HSE06": 0.88}}, {"nucleus": "¹⁷O of atom 144", "is": "the most changed O within 4 Å", "neighbours_(and_how_many_O_each_metal_has)": "In at 2.12 Å (5 O), In at 2.12 Å (6 O), In at 2.18 Å (5 O)", "from_the_defect_Å": 2.54, "in_the_perfect_film": "In at 2.05 Å (5 O), In at 2.05 Å (5 O), In at 2.22 Å (6 O)", "moved_from_there_Å": 0.35, "in_the_perfect_film_in_r²SCAN": {"C_Q_MHz": 4.97, "η": 0.7}, "C_Q_MHz": {"r²SCAN": 5.09, "LAK": 4.75, "HSE06": 5.37}, "η": {"r²SCAN": 0.78, "LAK": 0.81, "HSE06": 0.78}}, {"nucleus": "⁷¹Ga of atom 62", "is": "the nearest metal to an H on metal", "neighbours": "O at 1.89, 1.89, 1.92 and 2.00 Å; H at 1.81 Å; nearest metal In at 3.11 Å", "from_the_defect_Å": 1.81, "in_the_perfect_film": "O at 1.90, 1.91, 1.93, 1.96 and 2.07 Å; nearest metal In at 3.12 Å", "moved_from_there_Å": 0.1, "in_the_perfect_film_in_r²SCAN": {"C_Q_MHz": -12.6, "η": 0.62}, "C_Q_MHz": {"r²SCAN": 16.8, "LAK": 16.9, "HSE06": 17.7}, "η": {"r²SCAN": 0.53, "LAK": 0.53, "HSE06": 0.51}}], "other_atoms_within_4_Å": {"columns": "the atom (and its neighbours), its distance from the defect in Å, C_Q in MHz in the perfect film in r²SCAN, the same here in r²SCAN, LAK and HSE06, and η here in r²SCAN", "rows": ["In 17 (5 O and 1 H, was 5 O) 1.96 -200 216 214 227 0.97", "In 29 (5 O and 1 H, was 6 O) 2.18 -134 221 219 233 0.29", "O 87 (In3) 2.39 1.98 4.34 4.04 4.51 0.81", "In 44 (5 O, was 6 O) 2.41 106 -123 -121 -132 0.60", "O 104 (In2Ga2) 2.44 -3.34 3.25 3.00 3.43 0.91", "O 80 (In3Ga, was In2Ga) 2.56 3.29 2.81 2.66 2.96 0.76", "O 167 (In2Ga) 2.65 4.86 5.22 4.85 5.46 0.83", "O 99 (In3Ga) 2.68 -1.92 -2.02 -1.99 -2.03 0.69", "O 139 (In3) 3.33 5.40 5.60 5.15 5.92 0.36", "O 177 (In3Ga) 3.41 2.94 2.68 2.59 2.75 0.33", "O 155 (In4) 3.46 -1.68 -1.78 -1.67 -1.88 0.48", "O 131 (In3Ga) 3.52 -2.70 -2.31 -2.21 -2.39 0.57", "In 19 (6 O) 3.54 249 212 210 225 0.92", "O 147 (In4) 3.63 2.67 2.67 2.52 2.80 0.79", "O 166 (In2Ga) 3.65 4.13 4.35 3.91 4.67 0.18", "In 16 (6 O) 3.72 258 249 245 259 0.28", "O 134 (In3Ga) 3.91 1.90 1.97 1.86 1.99 0.89", "O 108 (In2Ga2) 3.93 -0.89 1.06 1.08 1.04 0.19", "O 171 (In3Ga) 3.99 2.32 2.22 2.15 2.26 0.73"]}, "run_times": ["r²SCAN ground state, with core levels and field gradients, in VASP, 2 runs (180 atoms): 496 to 582 s each on 16 vCPUs (AMD EPYC, Intel Xeon).", "LAK ground state, with core levels and field gradients, in VASP (180 atoms): 813 s on 16 vCPUs (AMD EPYC).", "HSE06 ground state, with core levels and field gradients, in VASP (180 atoms): 4,423 s on 16 vCPUs (Intel Xeon)."]}